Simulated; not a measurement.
{"formula": "C7H7N2O8Pr", "space_group": "P-1", "property": "electric field gradients and quadrupole couplings", "method": {"name": "r²SCAN+rVV10", "program": "our DFT code", "known_error": "In our tests on 74 crystals, 83 quadrupole couplings of various elements lay typically 10% from the measured ones, and within 25% four times in five, though small ones can be far off."}, "notes": ["The gradients are for atoms at rest. Vzz is the tensor's principal value of largest size. A coupling is the size of eQVzz/h, for the isotope's tabulated quadrupole moment Q (Stone, IAEA, INDC(NDS)-0833, 2021). A site's number counts its element's sites in the structure's order.", "Our tests had no ²H, and no ¹⁴N in a molecule. Where water or a CH₃, NH₃ or NH₄ group turns, a measured coupling is an average, and can be far smaller.", "Any hyperfine field from the 4f moments of Pr is left out.", "The remaining notes are on the crystal's structure and ground state.", "Pr is calculated as trivalent, with its 4f electrons held in the core, so their moment and levels are left out. Its PAW file is pslibrary's, regenerated with an added f projector that was set by agreement with VASP.", "Pr's filled 4f level can really lie above the anions' bands, and narrow the gap greatly.", "The gap in r²SCAN+rVV10 is usually too narrow, unless a real 4f level lies inside it."], "caution": "Some of these results are doubtful; see the notes after them.", "values": {"sites": {"Pr": {"Vzz_1e21_V_per_m2": null}, "C1": {"Vzz_1e21_V_per_m2": 3.74, "asymmetry": 0.24}, "C2": {"Vzz_1e21_V_per_m2": 3.59, "asymmetry": 0.31}, "C3": {"Vzz_1e21_V_per_m2": 2.5, "asymmetry": 0.66}, "C4": {"Vzz_1e21_V_per_m2": 3.22, "asymmetry": 0.6}, "C5": {"Vzz_1e21_V_per_m2": 3.25, "asymmetry": 0.65}, "C6": {"Vzz_1e21_V_per_m2": 3.38, "asymmetry": 0.63}, "C7": {"Vzz_1e21_V_per_m2": 3.77, "asymmetry": 0.26}, "O1": {"Vzz_1e21_V_per_m2": -12.3, "asymmetry": 0.44, "isotope": "17O", "quadrupole_coupling_size_MHz": 7.64, "highest_NQR_line_MHz": 2.21}, "O2": {"Vzz_1e21_V_per_m2": -11.4, "asymmetry": 0.68, "isotope": "17O", "quadrupole_coupling_size_MHz": 7.04, "highest_NQR_line_MHz": 1.96}, "O3": {"Vzz_1e21_V_per_m2": -12.8, "asymmetry": 0.8, "isotope": "17O", "quadrupole_coupling_size_MHz": 7.91, "highest_NQR_line_MHz": 2.16}, "O4": {"Vzz_1e21_V_per_m2": -10.7, "asymmetry": 0.84, "isotope": "17O", "quadrupole_coupling_size_MHz": 6.61, "highest_NQR_line_MHz": 1.8}, "O5": {"Vzz_1e21_V_per_m2": -12.4, "asymmetry": 0.48, "isotope": "17O", "quadrupole_coupling_size_MHz": 7.69, "highest_NQR_line_MHz": 2.21}, "O6": {"Vzz_1e21_V_per_m2": -11.5, "asymmetry": 0.59, "isotope": "17O", "quadrupole_coupling_size_MHz": 7.15, "highest_NQR_line_MHz": 2.02}, "O7": {"Vzz_1e21_V_per_m2": -12.8, "asymmetry": 0.81, "isotope": "17O", "quadrupole_coupling_size_MHz": 7.91, "highest_NQR_line_MHz": 2.16}, "O8": {"Vzz_1e21_V_per_m2": -12.7, "asymmetry": 0.38, "isotope": "17O", "quadrupole_coupling_size_MHz": 7.86, "highest_NQR_line_MHz": 2.29}, "N1": {"Vzz_1e21_V_per_m2": -9.31, "asymmetry": 0.47, "Vzz_axis": "at 57° to its shortest bond (to C)", "isotope": "14N", "quadrupole_coupling_size_MHz": 4.6, "highest_NQR_line_MHz": 3.99}, "N2": {"Vzz_1e21_V_per_m2": -9.49, "asymmetry": 0.43, "Vzz_axis": "at 58° to its shortest bond (to C)", "isotope": "14N", "quadrupole_coupling_size_MHz": 4.69, "highest_NQR_line_MHz": 4.02}, "H1": {"Vzz_1e21_V_per_m2": 3.62, "asymmetry": 0.12, "isotope": "2H", "quadrupole_coupling_size_MHz": 0.25, "highest_NQR_line_MHz": 0.195}, "H2": {"Vzz_1e21_V_per_m2": 3.44, "asymmetry": 0.11, "isotope": "2H", "quadrupole_coupling_size_MHz": 0.238, "highest_NQR_line_MHz": 0.185}, "H3": {"Vzz_1e21_V_per_m2": 2.75, "asymmetry": 0.07, "isotope": "2H", "quadrupole_coupling_size_MHz": 0.19, "highest_NQR_line_MHz": 0.146}, "H4": {"Vzz_1e21_V_per_m2": 3.54, "asymmetry": 0.1, "isotope": "2H", "quadrupole_coupling_size_MHz": 0.244, "highest_NQR_line_MHz": 0.19}, "H5": {"Vzz_1e21_V_per_m2": 2.76, "asymmetry": 0.17, "isotope": "2H", "quadrupole_coupling_size_MHz": 0.19, "highest_NQR_line_MHz": 0.151}, "H6": {"Vzz_1e21_V_per_m2": 2.83, "asymmetry": 0.06, "isotope": "2H", "quadrupole_coupling_size_MHz": 0.195, "highest_NQR_line_MHz": 0.149}, "H7": {"Vzz_1e21_V_per_m2": 2.69, "asymmetry": 0.08, "isotope": "2H", "quadrupole_coupling_size_MHz": 0.186, "highest_NQR_line_MHz": 0.143}}}, "structure": {"cell": {"a": 7.819, "b": 8.597, "c": 8.669, "alpha": 115.4, "beta": 100.06, "gamma": 97.36}, "sites": [["Pr", "2i", 0.1612, 0.4187, 0.1772], ["C", "2i", 0.0723, 0.9945, 0.0711], ["C", "2i", 0.1093, 0.3452, 0.7518], ["C", "2i", 0.2275, 0.2208, 0.7466], ["C", "2i", 0.243, 0.0894, 0.5891], ["C", "2i", 0.4189, 0.1297, 0.9016], ["C", "2i", 0.4337, -0.0032, 0.7436], ["C", "2i", 0.4407, 0.5246, 0.5658], ["O", "2i", 0.0074, 0.3245, 0.6136], ["O", "2i", 0.0563, 0.849, 0.0755], ["O", "2i", 0.0783, 0.7033, 0.713], ["O", "2i", 0.1142, 0.467, 0.9035], ["O", "2i", 0.1927, 0.1301, 0.171], ["O", "2i", 0.2827, 0.5251, 0.5035], ["O", "2i", 0.3004, 0.7264, 0.2503], ["O", "2i", 0.4907, 0.4394, 0.2783], ["N", "2i", 0.3128, 0.2386, 0.903], ["N", "2i", 0.344, 0.9756, 0.5883], ["H", "2i", 0.0231, 0.7168, 0.6106], ["H", "2i", 0.1606, 0.6299, 0.6638], ["H", "2i", 0.1723, 0.075, 0.4624], ["H", "2i", 0.2278, 0.7744, 0.1853], ["H", "2i", 0.3243, 0.8138, 0.3773], ["H", "2i", 0.4935, 0.1501, 0.0289], ["H", "2i", 0.4787, 0.0915, 0.2567]], "relaxed_in": "r²SCAN+rVV10", "starting_structure": "a measured one from the Crystallography Open Database"}, "ground_state": {"method": "r²SCAN+rVV10", "program": "our DFT code", "energy_above_hull_meV_per_atom": 147, "magnetic_order_without_4f_moments": "none"}, "notes_on_the_results": {"notes": ["In 10²¹ V/m², Vzz comes out as +8.52 (asymmetry 0.40) at Pr. That isn't given as a value, since the 4f electrons are frozen as a round shell, which leaves out their own gradient.", "By Löwdin's projections, N1's p orbital along the axis of Vzz holds 1.56 electrons, and the two across it 1.13 each on average; N2's p orbital along the axis of Vzz holds 1.57 electrons, and the two across it 1.13 each on average. These counts move charge from anions to cations, so they compare only between sites with like neighbours, and to about 0.03 electron. In our tests such counts followed large changes of a gradient, but not always those of about 10%.", "Where the asymmetry is near 1, Vzz's sign and axis say little."]}, "run_times": {"this_property": ["Our DFT code, r²SCAN+rVV10 single point with electric field gradients (50 atoms, 96 k-points): 32 s on 16 vCPUs (AMD EPYC).", "Our DFT code, r²SCAN+rVV10 single point (50 atoms, 96 k-points): 42 s on 16 vCPUs (AMD EPYC).", "Together these used 20 vCPU-minutes."]}}